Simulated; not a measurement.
{"formula": "Mg3ZnTe4", "space_group": "P-43m", "property": "lattice thermal conductivity", "of": {"temperature_K": 600}, "method": {"name": "the phonons' Boltzmann equation with three-phonon, four-phonon and isotope scattering, and wave-like tunnelling between branches, on forces from r²SCAN+rVV10", "program": "The DFT code, phono3py 4.13 and FourPhonon 1.3, with our own scripts for the force constants", "known_error": "In our tests near 300 K, some in PBEsol, crystals that were too anharmonic for this method or had imaginary modes came out at 0.3 to 4 times the measured value."}, "notes": ["Mg and Zn are ordered here on sites with like surroundings, over which a real sample may mix them at random. The conductivity is the ordered model's. Scattering by disorder is left out, so the disordered alloy's may be several times lower, above all where it mixes unlike masses.", "Wavevectors q are in the reciprocal axes of the conventional cell.", "The values leave out spin–orbit coupling.", "The remaining notes are on the crystal's structure and ground state.", "The gap in r²SCAN+rVV10 is typically 20 to 30% too narrow, by our tests.", "With spin–orbit coupling a gap in r²SCAN+rVV10 is usually too narrow, so it needn't be nearer the real one than the gap without."], "caution": "Some of these results are doubtful; see the notes after them.", "structure": {"cell": {"a": 6.352}, "sites": [["Mg", "3c", 0, 0.5, 0.5], ["Zn", "1a", 0, 0, 0], ["Te", "4e", 0.2421, 0.2421, 0.2421]], "relaxed_in": "r²SCAN+rVV10", "starting_structure": "a calculated one from the Alexandria database"}, "values": {"conductivity_W_per_m_K": null}, "ground_state": {"method": "r²SCAN+rVV10", "program": "dft", "energy_above_hull_meV_per_atom": 15, "magnetic_order": "none"}, "notes_on_the_results": {"notes": ["The conductivity isn't settled, since in displacements as large as thermal motion's at 600 K the cubic forces are 31.2% of the harmonic ones, and we trust force constants of the lattice at rest only up to 30%. Its phonons' widths are on average 3.0% of their frequencies. The fitted force constants give no imaginary phonon.", "The solution itself came to 4.68 W/(m K), as a mean over directions. That and the figures below may be far off, and count as no values. In our tests, crystals that were too anharmonic mostly came out at 0.4 to 0.9 times their measured conductivities, but CuI at 4 times. The force constants were fitted to the forces in 78 randomly displaced supercells, with Born charges found by perturbation theory with r²SCAN.", "The heat capacity is 1.27 MJ/(m³ K). In displacements as large as classical thermal motion's, the cubic forces are 31% of the harmonic ones. The strongest bonds set that figure, which says little of a loosely held atom. Over all the modes, most of which carry little heat, the phonons' widths are on average 3.0% of their frequencies, and would be 0.9% without four-phonon scattering. Four-phonon collisions make 31% of the scattering of those that carry the heat.", "Half of the heat is carried by phonons below 31 cm⁻¹, and nine tenths below 74, in a spectrum that reaches 295 and whose widest gap runs from 172 to 238. Half is carried by free paths of over 87 nm, in modes that hold 1.1% of the heat capacity. Half is carried by phonons that are faster than 2.0 km/s, and half by those that live longer than 46 ps. These medians follow whichever modes still carry the heat, so more scattering can raise them.", "By frequency, 22% of the heat is carried below 20 cm⁻¹, and from there, in steps of 10 cm⁻¹, the shares are 25, 18, 9, 7, 6, 5, 2 and 3%, with 3% above 100. By branch, counted from the lowest at each wavevector, the first 6 carry 24, 29, 22, 2, 2 and 4%, and the other 18 together 17%.", "These are the 8 modes with the largest shares of the heat on this mesh of 1,331 wavevectors, each with its number of equivalent wavevectors, its frequency, speed and lifetime, and their joint share: branch 3 at q = (1/11, 1/11, 0), ×12, 26 cm⁻¹, 3.7 km/s, 110 ps, 7.7%; branch 2 at q = (1/11, 1/11, 0), ×12, 16 cm⁻¹, 2.3 km/s, 140 ps, 3.8%; branch 3 at q = (1/11, 0, 0), ×6, 17 cm⁻¹, 3.5 km/s, 100 ps, 3.8%; branch 2 at q = (1/11, 0, 0), ×6, 10 cm⁻¹, 2.1 km/s, 280 ps, 3.6%; branch 1 at q = (1/11, 0, 0), ×6, 10 cm⁻¹, 2.1 km/s, 280 ps, 3.6%; branch 2 at q = (2/11, 1/11, 0), ×24, 24 cm⁻¹, 2.1 km/s, 76 ps, 2.6%; branch 3 at q = (2/11, 1/11, 0), ×24, 39 cm⁻¹, 3.4 km/s, 27 ps, 2.5%; branch 3 at q = (1/11, 1/11, 1/11), ×8, 34 cm⁻¹, 3.9 km/s, 54 ps, 2.5%. The modes nearest Γ also stand for the longer waves that the mesh misses, so their shares, and those of the lowest frequencies, depend on the mesh. The four-phonon rates are sampled at random, so the lifetime and share of a mode that is scattered mostly that way can be far off.", "It would be 50% higher without four-phonon scattering, 1% higher with one isotope of each element, and the same by relaxation times, which treat every collision as resisting the flow. Tunnelling between modes gives 3% of it, or 0.16 W/(m K), which is left out of the shares of the heat above. Our own correction for the longest sound waves, which phono3py's mesh samples poorly, gives 10% of the conductivity. In grains of 100 nm, whose walls scatter every phonon, it is 2.64 W/(m K), or 56% as much. Of the heat in those grains, tunnelling aside, half is carried below 44 cm⁻¹ and nine tenths below 86, and the lowest three branches carry 58%. Tunnelling isn't calculated again for the mean values without four-phonon scattering, with one isotope of each element and in grains, but is held at 0.16 W/(m K).", "By the fitted force constants, the lowest optical mode at Γ is 56 cm⁻¹, with 68% of its kinetic energy on Te and 22% on Zn; and the lowest mode of the waves that double the cell, at R, is 38 cm⁻¹, with 70% of its kinetic energy on Te and 26% on Zn. Under 40 cm⁻¹ the fit can be off by tens of cm⁻¹, and can hide a weak instability.", "A separate calculation of its harmonic spectrum, by frozen waves, found no imaginary mode at its own wavevectors."]}, "run_times": {"this_property": ["Drawing of randomly displaced supercells: 1 s on 4 vCPUs (AMD EPYC).", "r²SCAN+rVV10 single point, 58 runs: from 8 s (32 atoms, 6 k-points) to 34 s (40 atoms, 18 k-points) on 16 vCPUs (AMD EPYC), summing to 13 min.", "r²SCAN+rVV10 single point, 24 runs: from 14 s (24 atoms, 2×2×2 k-mesh) to 21 s (24 atoms, 9 k-points) on 4 vCPUs (AMD EPYC), summing to 7.5 min.", "r²SCAN DFPT permittivity and Born charges with their ground state (8 atoms, 54 k-points, further k-points of its own for the field's response): 31 s on 4 vCPUs (AMD EPYC).", "phono3py and FourPhonon, phonon Boltzmann transport with three-phonon scattering and randomly sampled four-phonon processes, after a fit of force constants to given forces (8 atoms, 1,331 three-phonon q-points): 67 s on 16 vCPUs (AMD EPYC).", "Together these used 4.2 vCPU-hours."]}}